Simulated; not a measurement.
{"material": "PdPb₂ on 6H-SiC(000-1)", "family": "contacts to silicon carbide", "design": {"semiconductor": "6H-SiC", "face": "(000-1)", "contact": "PdPb2"}, "name": "PdPb₂ on 6H-SiC(000-1)", "semiconductor": "6H-SiC", "semiconductor_face": "(000-1)", "contact": "PdPb2", "contact_structure": "relaxed from COD 1524520", "contact_space_group": "I4/mcm", "spin": "none, so any magnetic order is left out", "terminating_element": null, "segregated_element": null, "method": "Periodic cells of alternating semiconductor and contact, each with two interfaces and its own orientation of the contact, which takes the strain. The learned potential PET-MAD chose each cell's endings and arrangement. Our DFT code then relaxed all but the semiconductor's middle in r²SCAN (PAW, 480 eV). A barrier joins r²SCAN's Fermi level to the bulk's HSE06 band edges through the electrostatic potential in that middle, with spin–orbit coupling in the valence edge. It is the named face's, and the interface energy is the mean of that face's and the opposite one's. The interface energy is against the bulk semiconductor and the strained contact, whose strain energy is the learned potential's, at the chemical potentials given, which are in the middle of any range that is left free, and against the pure element for any added atoms. That with no reservoir has each cell at the potentials that favour it least, of those that the two crystals allow. A relaxation has settled once its forces are under 0.12 eV/Å and the next step promises under 0.03 eV, or once they are under 0.35 eV/Å and two steps have gained under 0.03 eV.", "check_against_measurements": {"summary": "This method failed its comparison with measurements on such contacts. Against 8 published barriers of cleanly laid or reacted contacts on bare 6H-SiC, it was 0.39 eV off (root mean square), and 0.18 eV too high on average. Seven more, on oxygen-covered 3C-SiC, were 0.71 eV too low. Over all 15, the difference between two contacts was 0.51 eV off, which is worse than the 0.41 eV of predicting none, and had the right sign in only 12 of 23 pairs that differ by 0.2 eV or more. Most compounds, and interface energies, are unchecked. The calculated gaps are 0.11 to 0.14 eV under the measured ones in Hara's thesis (Kyoto University). So these values are this method's, and aren't known to be a real contact's.", "properties": {}}, "notes": ["on this polar face the barrier is rough, as the potential's slope in the semiconductor's middle is followed in a straight line to the face", "every interface is clean and at 0 K; the search lets the outer 3 to 4 Å of each crystal mix, which for a reactive metal can take up most or all of the contact, as that may be only 11 Å thick", "the search is short and can miss the lowest arrangement, and the barriers have no image lowering or band bending", "the k-mesh is shifted to leave out the zone's centre, so states at a band's very edge aren't sampled; a negative barrier means that the Fermi level lies in the band, and its size is rough", "VASP supplied the band edges' small steps from the k-mesh to the true extrema, and the spin–orbit shift", "the search could add or remove outer atoms, so the element that meets the contact needn't be the one that usually ends this face"], "electron_barrier_eV": 1.21, "hole_barrier_eV": 1.7, "hse06_band_gap_eV": 2.91, "interface_energy_J_per_m2": 1.58, "interface_energy_with_no_reservoir_J_per_m2": 2.08, "values_are": "means over the cells", "cells_without_a_result": 0, "barrier_standard_error_eV": 0.16, "barrier_standard_error_is": "from the 0.27 eV by which such a contact's cells usually scatter", "chemical_potentials_against_the_elements_eV": {"Si": -0.36, "C": -0.36, "Pd": -0.33, "Pb": -0.17}, "cells": [{"contact_face": "(101)", "contact_strains_percent": [-2.2, -7.0], "area_angstrom2": 57.4, "formula": "C56Pb24Pd15Si62", "electron_barrier_eV": 1.36, "hole_barrier_eV": 1.55, "interface_energy_J_per_m2": 1.47, "rough_electron_barrier_at_the_opposite_face_eV": 1.21, "k_mesh": [6, 4, 1], "largest_force_eV_per_angstrom": 0.048, "relaxation_settled": true, "thickest_mixed_layer_angstrom": 0.0, "contact_atoms": 39, "contact_atoms_over_3.6_angstrom_from_the_semiconductors": 25, "structure_from_the_learned_potential": {"lattice_angstrom": [[4.615, 2.664, 0.0], [-7.692, 7.993, 0.0], [1.869, 0.283, 38.064]], "species": ["Pb", "Pb", "Pb", "Pd", "Pd", "Pb", "Pb", "Pb", "Pb", "Pd", "Pb", "Pd", "Pd", "Si", "Si", "Si", "Si", "Si", "Si", "Si", "C", "C", "C", "C", "C", "C", "C", "Si", "Si", "Si", "Si", "Si", "Si", "Si", "C", "C", "C", "C", "C", "C", "C", "Si", "Si", "Si", "Si", "Si", "Si", "Si", "C", "C", "C", "C", "C", "C", "C", "Si", "Si", "Si", "Si", "Si", "Si", "Si", "C", "C", "C", "C", "C", "C", "C", "Si", "Si", "Si", "Si", "Si", "Si", "Si", "C", "C", "C", "C", "C", "C", "C", "Si", "Si", "Si", "Si", "Si", "Si", "Si", "C", "C", "C", "C", "C", "C", "C", "Si", "Si", "Si", "Si", "Si", "Si", "Si", "C", "C", "C", "C", "C", "C", "C", "Si", "Si", "Si", "Si", "Si", "Si", "Si", "C", "C", "C", "C", "C", "C", "C", "Si", "Si", "Si", "Si", "Si", "Si", "Pb", "Pd", "Pd", "Pd", "Pd", "Pb", "Pb", "Pb", "Pb", "Pb", "Pd", "Pd", "Pb", "Pb", "Pb", "Pb", "Pd", "Pd", "Pb", "Pb", "Pb", "Pb", "Pd", "Pd", "Pb", "Pb"], "cartesian_positions_angstrom": [[-1.136, 5.052, -16.106], [-5.159, 8.994, -15.986], [-0.72, 1.5, -15.495], [-2.479, 9.523, -15.399], [1.487, 5.74, -15.354], [-4.529, 5.622, -15.263], [-2.788, 7.361, -13.159], [1.49, 4.002, -13.03], [-1.757, 4.343, -12.994], [-4.384, 9.826, -12.913], [-6.185, 7.74, -12.917], [0.046, 6.677, -12.907], [-0.242, 1.858, -12.795], [0.0, 7.07, -10.507], [3.097, 1.797, -10.484], [-0.02, 1.79, -10.429], [-3.064, 7.115, -10.39], [1.532, 4.44, -10.336], [-6.142, 7.11, -10.325], [-1.555, 4.434, -10.3], [-4.603, 6.199, -9.805], [1.547, 0.912, -9.784], [-3.075, 8.89, -9.769], [-1.539, 6.222, -9.763], [3.076, 3.55, -9.756], [-3.093, 3.548, -9.74], [-0.008, 3.556, -9.735], [-4.609, 6.211, -7.889], [1.542, 0.9, -7.883], [-3.079, 8.888, -7.873], [3.078, 3.551, -7.869], [-1.535, 6.223, -7.869], [-3.084, 3.552, -7.854], [-0.002, 3.551, -7.846], [-4.615, 7.991, -7.267], [-1.536, 7.999, -7.26], [-7.686, 7.998, -7.256], [-3.075, 5.333, -7.252], [1.541, 2.666, -7.244], [-1.543, 2.662, -7.243], [-0.005, 5.33, -7.239], [-4.614, 7.992, -5.359], [-3.076, 5.332, -5.351], [-1.536, 7.996, -5.356], [-1.539, 2.663, -5.347], [-0.001, 5.33, -5.344], [0.004, 0.002, -5.355], [1.541, 2.664, -5.348], [1.541, 0.887, -4.723], [-4.615, 6.218, -4.724], [-3.076, 8.882, -4.727], [-3.077, 3.554, -4.72], [-1.539, 6.22, -4.721], [3.079, 3.552, -4.72], [0.001, 3.552, -4.72], [1.538, 0.888, -2.831], [-4.615, 6.217, -2.831], [-3.077, 8.882, -2.831], [-3.077, 3.553, -2.831], [-1.538, 6.217, -2.831], [3.077, 3.553, -2.831], [0.0, 3.553, -2.831], [0.0, 1.776, -2.204], [-6.153, 7.105, -2.204], [-4.615, 9.77, -2.204], [0.0, 7.105, -2.204], [-3.077, 7.105, -2.204], [1.538, 4.441, -2.204], [-1.538, 4.441, -2.204], [0.0, 1.776, -0.317], [-6.153, 7.105, -0.317], [-4.615, 9.77, -0.317], [0.0, 7.105, -0.317], [-3.077, 7.105, -0.317], [1.538, 4.441, -0.317], [-1.538, 4.441, -0.317], [-4.615, 7.993, 0.307], [-3.077, 5.329, 0.307], [-1.538, 7.993, 0.307], [-1.538, 2.664, 0.307], [0.0, 5.329, 0.307], [0.0, 0.0, 0.307], [1.538, 2.664, 0.307], [-4.615, 7.993, 2.2], [-3.077, 5.329, 2.2], [-1.538, 7.993, 2.2], [-1.538, 2.664, 2.2], [0.0, 5.329, 2.2], [0.0, 0.0, 2.2], [1.538, 2.664, 2.2], [0.0, 1.776, 2.831], [-6.153, 7.105, 2.831], [-4.615, 9.77, 2.831], [0.0, 7.105, 2.831], [-3.077, 7.105, 2.831], [1.538, 4.441, 2.831], [-1.538, 4.441, 2.831], [-0.004, 1.78, 4.707], [-6.153, 7.097, 4.708], [-4.616, 9.766, 4.712], [0.002, 7.095, 4.733], [-3.071, 7.1, 4.721], [1.536, 4.447, 4.72], [-1.543, 4.443, 4.728], [1.53, 0.878, 5.321], [-4.612, 6.215, 5.344], [-3.075, 8.878, 5.345], [-3.071, 3.552, 5.382], [-1.541, 6.216, 5.377], [3.077, 3.551, 5.335], [-0.002, 3.555, 5.334], [1.52, 0.883, 7.194], [3.071, 3.546, 7.215], [-4.614, 6.222, 7.227], [-3.077, 8.875, 7.231], [0.005, 3.575, 7.224], [-1.518, 6.203, 7.293], [-3.079, 3.537, 7.305], [1.535, 2.656, 7.793], [-4.633, 8.002, 7.825], [0.009, 5.317, 7.876], [-1.536, 8.01, 7.869], [4.597, 2.658, 7.857], [-1.506, 2.645, 7.87], [-3.084, 5.338, 7.906], [1.39, 2.35, 9.641], [-4.707, 8.39, 9.664], [-1.075, 2.512, 9.702], [-1.245, 8.025, 9.735], [-3.42, 5.394, 9.774], [4.398, 2.574, 9.765], [0.02, 5.227, 10.362], [-3.055, 7.335, 11.079], [-6.124, 7.238, 11.188], [2.613, 3.65, 11.188], [-2.314, 3.899, 11.239], [-4.304, 9.307, 12.767], [0.12, 1.732, 13.043], [-3.984, 5.483, 13.107], [1.659, 4.376, 14.033], [-2.185, 7.839, 14.768], [3.832, 2.636, 15.327], [0.315, 6.516, 15.428], [-1.589, 4.538, 15.45], [-5.705, 8.54, 15.74], [-4.227, 6.087, 17.213], [-0.501, 2.122, 17.166], [-1.552, 6.722, 17.682], [2.23, 2.686, 17.762], [0.872, 5.211, 17.969], [-3.018, 9.217, 17.955], [-1.963, 4.581, 19.622], [-5.82, 8.504, 19.595], [0.437, 3.116, 20.086], [-3.38, 7.1, 20.128], [3.17, 3.729, 20.406], [-0.692, 7.751, 20.447]]}, "structure_relaxed_in_r2scan": {"lattice_angstrom": [[4.615, 2.664, 0.0], [-7.692, 7.993, 0.0], [1.954, 0.248, 38.049]], "species": ["Pb", "Pb", "Pb", "Pd", "Pd", "Pb", "Pb", "Pb", "Pb", "Pd", "Pb", "Pd", "Pd", "Si", "Si", "Si", "Si", "Si", "Si", "Si", "C", "C", "C", "C", "C", "C", "C", "Si", "Si", "Si", "Si", "Si", "Si", "Si", "C", "C", "C", "C", "C", "C", "C", "Si", "Si", "Si", "Si", "Si", "Si", "Si", "C", "C", "C", "C", "C", "C", "C", "Si", "Si", "Si", "Si", "Si", "Si", "Si", "C", "C", "C", "C", "C", "C", "C", "Si", "Si", "Si", "Si", "Si", "Si", "Si", "C", "C", "C", "C", "C", "C", "C", "Si", "Si", "Si", "Si", "Si", "Si", "Si", "C", "C", "C", "C", "C", "C", "C", "Si", "Si", "Si", "Si", "Si", "Si", "Si", "C", "C", "C", "C", "C", "C", "C", "Si", "Si", "Si", "Si", "Si", "Si", "Si", "C", "C", "C", "C", "C", "C", "C", "Si", "Si", "Si", "Si", "Si", "Si", "Pb", "Pd", "Pd", "Pd", "Pd", "Pb", "Pb", "Pb", "Pb", "Pb", "Pd", "Pd", "Pb", "Pb", "Pb", "Pb", "Pd", "Pd", "Pb", "Pb", "Pb", "Pb", "Pd", "Pd", "Pb", "Pb"], "cartesian_positions_angstrom": [[-1.136, 5.109, -16.058], [-5.134, 9.065, -15.966], [-0.674, 1.606, -15.48], [-2.466, 9.618, -15.434], [1.515, 5.768, -15.328], [-4.556, 5.63, -15.244], [-2.83, 7.316, -13.134], [1.478, 3.993, -13.047], [-1.75, 4.336, -12.961], [-4.388, 9.824, -12.895], [-6.189, 7.718, -12.91], [0.019, 6.742, -12.893], [-0.25, 1.838, -12.773], [0.002, 7.069, -10.509], [3.095, 1.791, -10.48], [-0.016, 1.778, -10.422], [-3.064, 7.1, -10.39], [1.537, 4.427, -10.347], [-6.139, 7.107, -10.323], [-1.549, 4.429, -10.291], [-4.604, 6.19, -9.8], [1.548, 0.907, -9.783], [-3.076, 8.881, -9.778], [-1.533, 6.216, -9.761], [3.079, 3.541, -9.756], [-3.092, 3.538, -9.748], [-0.004, 3.544, -9.735], [-4.609, 6.203, -7.891], [1.543, 0.896, -7.885], [-3.078, 8.881, -7.881], [3.08, 3.545, -7.872], [-1.535, 6.217, -7.87], [-3.084, 3.544, -7.861], [-0.001, 3.546, -7.851], [-4.614, 7.986, -7.264], [-1.537, 7.993, -7.253], [-7.684, 7.991, -7.252], [-3.076, 5.324, -7.248], [1.541, 2.661, -7.238], [-1.541, 2.657, -7.239], [-0.004, 5.325, -7.235], [-4.615, 7.99, -5.361], [-3.077, 5.328, -5.353], [-1.537, 7.993, -5.356], [-1.539, 2.66, -5.348], [-0.002, 5.328, -5.346], [0.003, -0.002, -5.356], [1.54, 2.662, -5.348], [1.54, 0.885, -4.721], [-4.615, 6.216, -4.722], [-3.077, 8.879, -4.724], [-3.077, 3.552, -4.718], [-1.54, 6.217, -4.719], [3.079, 3.55, -4.718], [-0.0, 3.55, -4.717], [1.538, 0.888, -2.831], [-4.615, 6.217, -2.831], [-3.077, 8.882, -2.831], [-3.077, 3.553, -2.831], [-1.538, 6.217, -2.831], [3.077, 3.553, -2.831], [0.0, 3.553, -2.831], [0.0, 1.776, -2.204], [-6.153, 7.105, -2.204], [-4.615, 9.77, -2.204], [0.0, 7.105, -2.204], [-3.077, 7.105, -2.204], [1.538, 4.441, -2.204], [-1.538, 4.441, -2.204], [0.0, 1.776, -0.317], [-6.153, 7.105, -0.317], [-4.615, 9.77, -0.317], [0.0, 7.105, -0.317], [-3.077, 7.105, -0.317], [1.538, 4.441, -0.317], [-1.538, 4.441, -0.317], [-4.615, 7.993, 0.307], [-3.077, 5.329, 0.307], [-1.538, 7.993, 0.307], [-1.538, 2.664, 0.307], [0.0, 5.329, 0.307], [0.0, 0.0, 0.307], [1.538, 2.664, 0.307], [-4.615, 7.993, 2.2], [-3.077, 5.329, 2.2], [-1.538, 7.993, 2.2], [-1.538, 2.664, 2.2], [0.0, 5.329, 2.2], [0.0, 0.0, 2.2], [1.538, 2.664, 2.2], [0.0, 1.776, 2.831], [-6.153, 7.105, 2.831], [-4.615, 9.77, 2.831], [0.0, 7.105, 2.831], [-3.077, 7.105, 2.831], [1.538, 4.441, 2.831], [-1.538, 4.441, 2.831], [-0.004, 1.781, 4.71], [-6.153, 7.1, 4.712], [-4.615, 9.768, 4.715], [0.003, 7.097, 4.736], [-3.072, 7.102, 4.725], [1.537, 4.45, 4.724], [-1.542, 4.446, 4.731], [1.529, 0.882, 5.321], [-4.613, 6.218, 5.343], [-3.075, 8.88, 5.344], [-3.069, 3.554, 5.381], [-1.54, 6.219, 5.375], [3.078, 3.552, 5.333], [-0.001, 3.557, 5.333], [1.518, 0.886, 7.193], [3.074, 3.548, 7.212], [-4.618, 6.223, 7.227], [-3.082, 8.875, 7.233], [0.006, 3.578, 7.221], [-1.521, 6.206, 7.293], [-3.082, 3.542, 7.306], [1.537, 2.661, 7.792], [-4.64, 8.005, 7.83], [0.008, 5.317, 7.885], [-1.538, 8.01, 7.87], [4.597, 2.658, 7.863], [-1.505, 2.649, 7.862], [-3.086, 5.343, 7.902], [1.382, 2.401, 9.645], [-4.719, 8.38, 9.672], [-1.093, 2.532, 9.691], [-1.248, 8.007, 9.737], [-3.416, 5.393, 9.769], [4.383, 2.536, 9.765], [0.003, 5.252, 10.377], [-3.056, 7.327, 11.093], [-6.125, 7.211, 11.194], [2.644, 3.66, 11.188], [-2.305, 3.89, 11.243], [-4.352, 9.308, 12.749], [0.096, 1.765, 13.043], [-4.011, 5.47, 13.081], [1.671, 4.353, 14.036], [-2.21, 7.825, 14.651], [3.814, 2.66, 15.26], [0.282, 6.526, 15.383], [-1.62, 4.544, 15.437], [-5.707, 8.563, 15.659], [-4.209, 6.093, 17.125], [-0.48, 2.109, 17.132], [-1.548, 6.776, 17.745], [2.239, 2.679, 17.763], [0.86, 5.2, 17.896], [-3.023, 9.208, 17.979], [-1.942, 4.567, 19.538], [-5.794, 8.489, 19.626], [0.446, 3.153, 20.168], [-3.325, 7.104, 20.249], [3.209, 3.724, 20.381], [-0.634, 7.722, 20.423]]}}, {"contact_face": "(310)", "contact_strains_percent": [4.2, -2.7], "area_angstrom2": 65.6, "formula": "C64Pb21Pd14Si72", "electron_barrier_eV": 1.02, "hole_barrier_eV": 1.89, "interface_energy_J_per_m2": 1.8, "rough_electron_barrier_at_the_opposite_face_eV": 1.25, "k_mesh": [4, 4, 1], "largest_force_eV_per_angstrom": 0.183, "relaxation_settled": true, "thickest_mixed_layer_angstrom": 0.0, "contact_atoms": 35, "contact_atoms_over_3.6_angstrom_from_the_semiconductors": 23, "structure_from_the_learned_potential": {"lattice_angstrom": [[-3.077, 5.329, 0.0], [-7.692, -7.993, 0.0], [-3.572, -1.391, 34.944]], "species": ["Pb", "Pb", "Pd", "Pd", "Pb", "Pb", "Pb", "Pb", "Pb", "Pd", "Pd", "Pd", "Si", "Si", "Si", "Si", "Si", "Si", "Si", "Si", "C", "C", "C", "C", "C", "C", "C", "C", "Si", "Si", "Si", "Si", "Si", "Si", "Si", "Si", "C", "C", "C", "C", "C", "C", "C", "C", "Si", "Si", "Si", "Si", "Si", "Si", "Si", "Si", "C", "C", "C", "C", "C", "C", "C", "C", "Si", "Si", "Si", "Si", "Si", "Si", "Si", "Si", "C", "C", "C", "C", "C", "C", "C", "C", "Si", "Si", "Si", "Si", "Si", "Si", "Si", "Si", "C", "C", "C", "C", "C", "C", "C", "C", "Si", "Si", "Si", "Si", "Si", "Si", "Si", "Si", "C", "C", "C", "C", "C", "C", "C", "C", "Si", "Si", "Si", "Si", "Si", "Si", "Si", "Si", "C", "C", "C", "C", "C", "C", "C", "C", "Si", "Si", "Si", "Si", "Si", "Si", "Si", "Si", "C", "C", "C", "C", "C", "C", "C", "C", "Si", "Si", "Si", "Si", "Si", "Si", "Si", "Si", "Pd", "Pd", "Pd", "Pb", "Pb", "Pb", "Pb", "Pd", "Pd", "Pb", "Pb", "Pb", "Pb", "Pd", "Pd", "Pb", "Pb", "Pb", "Pb", "Pd", "Pd", "Pb", "Pb"], "cartesian_positions_angstrom": [[-2.069, 1.644, -15.135], [-6.984, -4.467, -15.075], [-3.486, -1.196, -14.968], [-5.075, 1.626, -14.964], [-9.678, -2.427, -14.344], [-6.51, -0.959, -14.425], [-4.204, 3.829, -13.085], [-4.149, -3.348, -13.012], [-3.941, 0.355, -12.752], [-6.176, -5.403, -12.43], [-7.609, -2.763, -12.401], [-9.161, -5.23, -12.367], [-7.768, -0.934, -10.512], [-7.68, -6.158, -10.447], [-6.219, -3.601, -10.434], [-9.16, -3.609, -10.421], [-3.003, 1.815, -10.406], [-6.174, 1.798, -10.384], [-4.612, -0.847, -10.361], [-1.526, -0.91, -10.362], [-6.159, -1.768, -9.845], [-4.626, -4.459, -9.81], [-9.26, -1.813, -9.784], [-1.514, 0.872, -9.783], [-4.606, 0.94, -9.764], [-3.085, -1.758, -9.752], [-3.062, 3.565, -9.745], [-7.682, -4.454, -9.648], [-6.162, -1.774, -7.91], [-4.622, -4.45, -7.9], [-9.236, -1.785, -7.884], [-1.528, 0.888, -7.871], [-4.612, 0.908, -7.868], [-3.081, -1.77, -7.859], [-3.069, 3.558, -7.853], [-7.686, -4.445, -7.813], [-6.151, 0.003, -7.276], [-4.625, -2.667, -7.275], [-3.077, 0.01, -7.256], [-7.69, -2.655, -7.25], [-4.617, 2.676, -7.244], [-6.142, -5.342, -7.242], [-10.767, -2.664, -7.241], [-1.542, 2.657, -7.232], [-7.689, -2.657, -5.352], [-6.152, 0.001, -5.364], [-4.616, 2.668, -5.346], [-6.145, -5.333, -5.349], [-4.62, -2.666, -5.363], [-3.076, 0.003, -5.351], [-1.539, 2.661, -5.34], [0.003, 0.002, -5.345], [-9.228, -1.777, -4.716], [-4.611, -4.44, -4.725], [-3.082, -1.776, -4.726], [-7.688, -4.44, -4.724], [-6.151, -1.773, -4.724], [-4.616, 0.889, -4.725], [-3.077, 3.553, -4.716], [-1.538, 0.886, -4.716], [-9.23, -1.776, -2.831], [-4.615, -4.441, -2.831], [-3.077, -1.776, -2.831], [-7.692, -4.441, -2.831], [-6.153, -1.776, -2.831], [-4.615, 0.888, -2.831], [-3.077, 3.553, -2.831], [-1.538, 0.888, -2.831], [-7.692, -6.217, -2.204], [-6.153, -3.553, -2.204], [-4.615, -0.888, -2.204], [-9.23, -3.553, -2.204], [-7.692, -0.888, -2.204], [-6.153, 1.776, -2.204], [-1.538, -0.888, -2.204], [-3.077, 1.776, -2.204], [-7.692, -6.217, -0.317], [-6.153, -3.553, -0.317], [-4.615, -0.888, -0.317], [-9.23, -3.553, -0.317], [-7.692, -0.888, -0.317], [-6.153, 1.776, -0.317], [-1.538, -0.888, -0.317], [-3.077, 1.776, -0.317], [-7.692, -2.664, 0.307], [-6.153, 0.0, 0.307], [-4.615, 2.664, 0.307], [-6.153, -5.329, 0.307], [-4.615, -2.664, 0.307], [-3.077, 0.0, 0.307], [-1.538, 2.664, 0.307], [0.0, 0.0, 0.307], [-7.692, -2.664, 2.2], [-6.153, 0.0, 2.2], [-4.615, 2.664, 2.2], [-6.153, -5.329, 2.2], [-4.615, -2.664, 2.2], [-3.077, 0.0, 2.2], [-1.538, 2.664, 2.2], [0.0, 0.0, 2.2], [-7.692, -6.217, 2.831], [-6.153, -3.553, 2.831], [-4.615, -0.888, 2.831], [-9.23, -3.553, 2.831], [-7.692, -0.888, 2.831], [-6.153, 1.776, 2.831], [-1.538, -0.888, 2.831], [-3.077, 1.776, 2.831], [-7.693, -6.216, 4.719], [-6.153, -3.554, 4.726], [-4.621, -0.896, 4.707], [-9.228, -3.557, 4.719], [-7.69, -0.89, 4.725], [-6.162, 1.772, 4.707], [-1.532, -0.886, 4.718], [-3.074, 1.776, 4.713], [-9.232, -1.779, 5.343], [-4.619, -4.444, 5.372], [-3.076, -1.778, 5.319], [-7.689, -4.441, 5.358], [-6.156, -1.782, 5.372], [-4.619, 0.884, 5.304], [-3.07, 3.548, 5.363], [-1.537, 0.893, 5.362], [-4.623, 0.88, 7.166], [-3.068, -1.775, 7.189], [-9.243, -1.786, 7.223], [-7.684, -4.439, 7.249], [-1.542, 0.895, 7.262], [-3.071, 3.542, 7.263], [-4.614, -4.448, 7.279], [-6.157, -1.777, 7.279], [-3.094, 0.002, 7.807], [-4.618, 2.643, 7.808], [-4.594, -2.656, 7.858], [-6.137, 0.006, 7.852], [-0.018, -0.013, 7.869], [-7.707, -2.66, 7.893], [-6.154, -5.348, 7.894], [-9.212, -5.321, 7.909], [-3.419, -0.05, 9.664], [-4.82, 2.38, 9.665], [-4.2, -2.433, 9.696], [-5.897, 0.143, 9.728], [-10.645, -2.592, 9.763], [-6.39, -5.678, 9.767], [-8.108, -2.7, 9.766], [-8.93, -5.157, 9.799], [-1.757, 0.84, 11.128], [-3.225, 3.391, 11.127], [-7.511, -0.788, 11.167], [-5.897, -3.407, 11.696], [-2.922, -1.69, 12.258], [-8.532, -4.933, 13.114], [-3.966, 1.26, 13.218], [-5.416, -1.26, 13.672], [-6.867, 1.248, 13.658], [-8.298, -1.254, 13.833], [-0.443, -0.259, 13.863], [-6.064, -3.519, 15.39], [-2.999, -1.722, 15.499], [-8.972, -3.428, 15.715], [-7.428, -6.063, 15.706], [-2.699, 2.008, 16.085], [-5.791, 0.211, 16.182], [-0.527, -0.286, 17.566], [-8.198, -1.288, 17.563], [-3.444, -0.172, 17.948], [-4.99, 2.487, 17.96], [-4.799, -2.818, 18.238], [-7.974, -4.702, 18.251]]}, "structure_relaxed_in_r2scan": {"lattice_angstrom": [[-3.077, 5.329, 0.0], [-7.692, -7.993, 0.0], [-3.622, -1.348, 34.967]], "species": ["Pb", "Pb", "Pd", "Pd", "Pb", "Pb", "Pb", "Pb", "Pb", "Pd", "Pd", "Pd", "Si", "Si", "Si", "Si", "Si", "Si", "Si", "Si", "C", "C", "C", "C", "C", "C", "C", "C", "Si", "Si", "Si", "Si", "Si", "Si", "Si", "Si", "C", "C", "C", "C", "C", "C", "C", "C", "Si", "Si", "Si", "Si", "Si", "Si", "Si", "Si", "C", "C", "C", "C", "C", "C", "C", "C", "Si", "Si", "Si", "Si", "Si", "Si", "Si", "Si", "C", "C", "C", "C", "C", "C", "C", "C", "Si", "Si", "Si", "Si", "Si", "Si", "Si", "Si", "C", "C", "C", "C", "C", "C", "C", "C", "Si", "Si", "Si", "Si", "Si", "Si", "Si", "Si", "C", "C", "C", "C", "C", "C", "C", "C", "Si", "Si", "Si", "Si", "Si", "Si", "Si", "Si", "C", "C", "C", "C", "C", "C", "C", "C", "Si", "Si", "Si", "Si", "Si", "Si", "Si", "Si", "C", "C", "C", "C", "C", "C", "C", "C", "Si", "Si", "Si", "Si", "Si", "Si", "Si", "Si", "Pd", "Pd", "Pd", "Pb", "Pb", "Pb", "Pb", "Pd", "Pd", "Pb", "Pb", "Pb", "Pb", "Pd", "Pd", "Pb", "Pb", "Pb", "Pb", "Pd", "Pd", "Pb", "Pb"], "cartesian_positions_angstrom": [[-1.944, 1.614, -15.004], [-6.974, -4.476, -15.081], [-3.374, -1.162, -14.999], [-5.025, 1.563, -15.027], [-9.678, -2.448, -14.398], [-6.663, -0.902, -14.245], [-4.222, 3.885, -13.096], [-4.053, -3.216, -13.019], [-4.033, 0.341, -12.741], [-6.123, -5.386, -12.432], [-7.672, -2.856, -12.394], [-9.111, -5.304, -12.339], [-7.776, -0.931, -10.526], [-7.673, -6.158, -10.448], [-6.224, -3.601, -10.465], [-9.149, -3.6, -10.424], [-3.002, 1.799, -10.412], [-6.178, 1.794, -10.388], [-4.62, -0.858, -10.351], [-1.518, -0.903, -10.353], [-6.169, -1.773, -9.852], [-4.628, -4.457, -9.815], [-9.261, -1.814, -9.775], [-1.504, 0.872, -9.774], [-4.6, 0.936, -9.763], [-3.078, -1.76, -9.755], [-3.051, 3.559, -9.758], [-7.675, -4.457, -9.644], [-6.158, -1.772, -7.918], [-4.619, -4.45, -7.909], [-9.235, -1.786, -7.883], [-1.522, 0.885, -7.869], [-4.609, 0.912, -7.873], [-3.077, -1.768, -7.867], [-3.063, 3.555, -7.86], [-7.679, -4.446, -7.816], [-6.148, 0.004, -7.272], [-4.621, -2.666, -7.272], [-3.073, 0.01, -7.25], [-7.684, -2.654, -7.244], [-4.611, 2.679, -7.24], [-6.136, -5.341, -7.234], [-10.762, -2.667, -7.233], [-1.535, 2.657, -7.226], [-7.688, -2.657, -5.352], [-6.152, 0.001, -5.366], [-4.613, 2.67, -5.349], [-6.144, -5.334, -5.349], [-4.619, -2.665, -5.366], [-3.074, 0.005, -5.354], [-1.539, 2.661, -5.342], [0.004, -0.001, -5.345], [-9.229, -1.779, -4.712], [-4.611, -4.439, -4.722], [-3.08, -1.774, -4.724], [-7.688, -4.44, -4.72], [-6.15, -1.773, -4.722], [-4.615, 0.89, -4.723], [-3.076, 3.552, -4.712], [-1.536, 0.886, -4.712], [-9.23, -1.776, -2.831], [-4.615, -4.441, -2.831], [-3.077, -1.776, -2.831], [-7.692, -4.441, -2.831], [-6.153, -1.776, -2.831], [-4.615, 0.888, -2.831], [-3.077, 3.553, -2.831], [-1.538, 0.888, -2.831], [-7.692, -6.217, -2.204], [-6.153, -3.553, -2.204], [-4.615, -0.888, -2.204], [-9.23, -3.553, -2.204], [-7.692, -0.888, -2.204], [-6.153, 1.776, -2.204], [-1.538, -0.888, -2.204], [-3.077, 1.776, -2.204], [-7.692, -6.217, -0.317], [-6.153, -3.553, -0.317], [-4.615, -0.888, -0.317], [-9.23, -3.553, -0.317], [-7.692, -0.888, -0.317], [-6.153, 1.776, -0.317], [-1.538, -0.888, -0.317], [-3.077, 1.776, -0.317], [-7.692, -2.664, 0.307], [-6.153, 0.0, 0.307], [-4.615, 2.664, 0.307], [-6.153, -5.329, 0.307], [-4.615, -2.664, 0.307], [-3.077, 0.0, 0.307], [-1.538, 2.664, 0.307], [0.0, 0.0, 0.307], [-7.692, -2.664, 2.2], [-6.153, 0.0, 2.2], [-4.615, 2.664, 2.2], [-6.153, -5.329, 2.2], [-4.615, -2.664, 2.2], [-3.077, 0.0, 2.2], [-1.538, 2.664, 2.2], [0.0, 0.0, 2.2], [-7.692, -6.217, 2.831], [-6.153, -3.553, 2.831], [-4.615, -0.888, 2.831], [-9.23, -3.553, 2.831], [-7.692, -0.888, 2.831], [-6.153, 1.776, 2.831], [-1.538, -0.888, 2.831], [-3.077, 1.776, 2.831], [-7.693, -6.213, 4.72], [-6.148, -3.55, 4.724], [-4.621, -0.897, 4.71], [-9.232, -3.556, 4.722], [-7.688, -0.881, 4.727], [-6.16, 1.772, 4.71], [-1.533, -0.888, 4.723], [-3.072, 1.778, 4.714], [-9.228, -1.774, 5.338], [-4.618, -4.434, 5.377], [-3.078, -1.781, 5.328], [-7.685, -4.434, 5.354], [-6.156, -1.78, 5.364], [-4.616, 0.884, 5.304], [-3.072, 3.548, 5.363], [-1.534, 0.893, 5.356], [-4.612, 0.884, 7.161], [-3.06, -1.777, 7.202], [-9.24, -1.784, 7.216], [-7.685, -4.438, 7.244], [-1.533, 0.896, 7.256], [-3.067, 3.54, 7.268], [-4.609, -4.439, 7.288], [-6.162, -1.766, 7.263], [-3.079, 0.004, 7.806], [-4.61, 2.637, 7.833], [-4.601, -2.64, 7.869], [-6.125, 0.015, 7.84], [-0.01, -0.012, 7.867], [-7.702, -2.655, 7.885], [-6.151, -5.342, 7.888], [-9.206, -5.323, 7.912], [-3.342, -0.0, 9.666], [-4.734, 2.335, 9.69], [-4.383, -2.278, 9.71], [-5.91, 0.094, 9.713], [-10.64, -2.618, 9.76], [-6.37, -5.639, 9.763], [-8.063, -2.694, 9.766], [-8.935, -5.174, 9.804], [-1.688, 0.822, 11.137], [-3.162, 3.385, 11.129], [-7.544, -0.776, 11.128], [-5.811, -3.419, 11.82], [-2.833, -1.788, 12.255], [-8.565, -4.924, 13.224], [-3.87, 1.214, 13.306], [-5.373, -1.288, 13.793], [-6.845, 1.177, 13.774], [-8.309, -1.314, 13.775], [-0.496, -0.225, 13.917], [-6.017, -3.526, 15.478], [-2.94, -1.732, 15.483], [-8.973, -3.361, 15.716], [-7.364, -6.001, 15.76], [-2.66, 2.069, 16.129], [-5.815, 0.156, 16.257], [-0.516, -0.259, 17.693], [-8.2, -1.31, 17.591], [-3.461, -0.168, 17.888], [-5.007, 2.466, 17.922], [-4.777, -2.814, 18.284], [-8.034, -4.68, 18.339]]}}, {"contact_face": "(112)", "contact_strains_percent": [-5.8, -6.8], "area_angstrom2": 49.2, "formula": "C48Pb18Pd13Si54", "electron_barrier_eV": 1.25, "hole_barrier_eV": 1.66, "interface_energy_J_per_m2": 1.47, "rough_electron_barrier_at_the_opposite_face_eV": 0.94, "k_mesh": [6, 4, 1], "largest_force_eV_per_angstrom": 0.065, "relaxation_settled": true, "thickest_mixed_layer_angstrom": 0.0, "contact_atoms": 31, "contact_atoms_over_3.6_angstrom_from_the_semiconductors": 20, "structure_from_the_learned_potential": {"lattice_angstrom": [[4.615, 2.664, 0.0], [-4.615, 7.993, 0.0], [0.227, -5.202, 37.152]], "species": ["Pb", "Pb", "Pd", "Pd", "Pb", "Pb", "Pb", "Pb", "Pd", "Pd", "Pd", "Pd", "Si", "Si", "Si", "Si", "Si", "Si", "C", "C", "C", "C", "C", "C", "Si", "Si", "Si", "Si", "Si", "Si", "C", "C", "C", "C", "C", "C", "Si", "Si", "Si", "Si", "Si", "Si", "C", "C", "C", "C", "C", "C", "Si", "Si", "Si", "Si", "Si", "Si", "C", "C", "C", "C", "C", "C", "Si", "Si", "Si", "Si", "Si", "Si", "C", "C", "C", "C", "C", "C", "Si", "Si", "Si", "Si", "Si", "Si", "C", "C", "C", "C", "C", "C", "Si", "Si", "Si", "Si", "Si", "Si", "C", "C", "C", "C", "C", "C", "Si", "Si", "Si", "Si", "Si", "Si", "C", "C", "C", "C", "C", "C", "Si", "Si", "Si", "Si", "Si", "Si", "Pd", "Pd", "Pd", "Pb", "Pb", "Pb", "Pb", "Pd", "Pd", "Pb", "Pb", "Pb", "Pb", "Pd", "Pd", "Pb", "Pb", "Pb", "Pb"], "cartesian_positions_angstrom": [[-1.408, 2.788, -16.37], [-4.45, 8.054, -16.363], [-1.768, 8.75, -16.316], [0.535, 4.762, -16.315], [-1.685, 6.14, -15.141], [1.441, 2.618, -14.513], [1.61, 5.923, -13.376], [-0.239, 9.103, -13.372], [-0.147, 3.53, -12.303], [-3.183, 8.77, -12.308], [-1.156, 6.449, -12.372], [2.995, 3.519, -12.273], [-1.491, 4.451, -10.435], [-3.045, 7.145, -10.437], [1.532, 4.399, -10.416], [-0.011, 1.772, -10.416], [3.035, 1.796, -10.418], [-0.024, 7.094, -10.404], [1.548, 6.216, -9.863], [0.002, 8.895, -9.864], [-1.551, 6.213, -9.737], [3.074, 3.554, -9.719], [1.534, 0.902, -9.713], [0.007, 3.546, -9.712], [1.543, 6.216, -7.908], [0.0, 8.888, -7.909], [-1.539, 6.218, -7.853], [3.074, 3.552, -7.838], [-3.078, 8.887, -7.838], [0.003, 3.551, -7.838], [1.53, 7.99, -7.278], [-1.53, 7.998, -7.261], [0.008, 5.335, -7.261], [3.07, 5.334, -7.251], [0.001, 10.652, -7.251], [1.538, 2.666, -7.228], [-3.08, 5.327, -5.36], [-1.532, 7.996, -5.352], [-1.542, 2.67, -5.347], [0.004, 5.333, -5.352], [0.002, -0.005, -5.347], [1.54, 2.665, -5.336], [0.003, 8.88, -4.724], [1.54, 0.885, -4.723], [1.537, 6.219, -4.723], [-1.54, 6.216, -4.733], [3.08, 3.555, -4.722], [-0.0, 3.556, -4.723], [0.0, 8.882, -2.831], [1.538, 0.888, -2.831], [1.538, 6.217, -2.831], [-1.538, 6.217, -2.831], [3.077, 3.553, -2.831], [0.0, 3.553, -2.831], [-1.538, 9.77, -2.204], [0.0, 1.776, -2.204], [0.0, 7.105, -2.204], [-3.077, 7.105, -2.204], [1.538, 4.441, -2.204], [-1.538, 4.441, -2.204], [-1.538, 9.77, -0.317], [0.0, 1.776, -0.317], [0.0, 7.105, -0.317], [-3.077, 7.105, -0.317], [1.538, 4.441, -0.317], [-1.538, 4.441, -0.317], [-3.077, 5.329, 0.307], [-1.538, 7.993, 0.307], [-1.538, 2.664, 0.307], [0.0, 5.329, 0.307], [0.0, 0.0, 0.307], [1.538, 2.664, 0.307], [-3.077, 5.329, 2.2], [-1.538, 7.993, 2.2], [-1.538, 2.664, 2.2], [0.0, 5.329, 2.2], [0.0, 0.0, 2.2], [1.538, 2.664, 2.2], [-1.538, 9.77, 2.831], [0.0, 1.776, 2.831], [0.0, 7.105, 2.831], [-3.077, 7.105, 2.831], [1.538, 4.441, 2.831], [-1.538, 4.441, 2.831], [-1.536, 9.768, 4.721], [-0.004, 1.772, 4.713], [0.003, 7.106, 4.722], [-3.081, 7.101, 4.712], [1.54, 4.44, 4.722], [-1.543, 4.436, 4.712], [0.001, 8.88, 5.37], [1.537, 0.884, 5.332], [1.538, 6.215, 5.369], [-1.54, 6.214, 5.328], [3.077, 3.55, 5.365], [-0.003, 3.55, 5.331], [-0.006, 3.549, 7.206], [-1.542, 6.212, 7.202], [-3.082, 8.874, 7.207], [3.077, 3.551, 7.268], [0.002, 8.879, 7.275], [1.541, 6.216, 7.274], [1.526, 2.655, 7.835], [-0.011, 5.321, 7.847], [-1.549, 7.982, 7.847], [-1.528, 2.665, 7.881], [0.007, 0.003, 7.88], [-3.063, 5.334, 7.881], [1.244, 2.486, 9.693], [-1.766, 7.784, 9.719], [-0.289, 5.222, 9.718], [-1.271, 2.78, 9.765], [0.232, 0.174, 9.765], [-2.8, 5.489, 9.764], [1.427, 6.151, 11.057], [-0.115, 8.818, 11.057], [2.863, 3.43, 11.123], [0.205, 3.889, 12.562], [-2.685, 8.898, 12.56], [0.163, 7.198, 13.501], [3.277, 3.672, 14.091], [1.018, 5.012, 15.331], [-1.3, 9.037, 15.327], [-3.23, 7.056, 15.394], [-1.662, 4.331, 15.401], [0.917, 2.306, 16.186], [-0.198, 6.994, 17.125], [-0.253, 4.298, 18.095], [-2.56, 8.291, 18.093], [-0.648, 10.305, 18.1], [2.447, 4.945, 18.105], [-2.633, 5.587, 19.022], [0.902, 2.3, 20.001]]}, "structure_relaxed_in_r2scan": {"lattice_angstrom": [[4.615, 2.664, 0.0], [-4.615, 7.993, 0.0], [0.217, -5.208, 37.19]], "species": ["Pb", "Pb", "Pd", "Pd", "Pb", "Pb", "Pb", "Pb", "Pd", "Pd", "Pd", "Pd", "Si", "Si", "Si", "Si", "Si", "Si", "C", "C", "C", "C", "C", "C", "Si", "Si", "Si", "Si", "Si", "Si", "C", "C", "C", "C", "C", "C", "Si", "Si", "Si", "Si", "Si", "Si", "C", "C", "C", "C", "C", "C", "Si", "Si", "Si", "Si", "Si", "Si", "C", "C", "C", "C", "C", "C", "Si", "Si", "Si", "Si", "Si", "Si", "C", "C", "C", "C", "C", "C", "Si", "Si", "Si", "Si", "Si", "Si", "C", "C", "C", "C", "C", "C", "Si", "Si", "Si", "Si", "Si", "Si", "C", "C", "C", "C", "C", "C", "Si", "Si", "Si", "Si", "Si", "Si", "C", "C", "C", "C", "C", "C", "Si", "Si", "Si", "Si", "Si", "Si", "Pd", "Pd", "Pd", "Pb", "Pb", "Pb", "Pb", "Pd", "Pd", "Pb", "Pb", "Pb", "Pb", "Pd", "Pd", "Pb", "Pb", "Pb", "Pb"], "cartesian_positions_angstrom": [[-1.486, 2.773, -16.369], [-4.5, 7.994, -16.369], [-1.835, 8.718, -16.444], [0.473, 4.719, -16.447], [-1.715, 6.12, -15.225], [1.387, 2.583, -14.515], [1.706, 5.942, -13.331], [-0.161, 9.168, -13.332], [-0.112, 3.633, -12.283], [-3.072, 8.747, -12.285], [-0.941, 6.565, -12.519], [2.947, 3.48, -12.243], [-1.5, 4.451, -10.433], [-3.05, 7.136, -10.434], [1.52, 4.419, -10.403], [0.003, 1.779, -10.416], [3.047, 1.773, -10.404], [-0.029, 7.09, -10.432], [1.542, 6.22, -9.831], [0.003, 8.886, -9.831], [-1.554, 6.209, -9.742], [3.078, 3.555, -9.749], [1.53, 0.901, -9.71], [0.006, 3.541, -9.711], [1.538, 6.217, -7.903], [-0.001, 8.883, -7.903], [-1.546, 6.213, -7.865], [3.075, 3.553, -7.856], [-3.081, 8.885, -7.841], [-0.0, 3.548, -7.842], [1.529, 7.989, -7.261], [-1.535, 7.994, -7.252], [0.002, 5.333, -7.252], [3.069, 5.33, -7.245], [-0.004, 10.652, -7.245], [1.54, 2.667, -7.227], [-3.082, 5.327, -5.359], [-1.535, 7.994, -5.354], [-1.543, 2.666, -5.348], [0.001, 5.332, -5.353], [-0.001, -0.004, -5.348], [1.54, 2.666, -5.339], [-0.0, 8.88, -4.72], [1.538, 0.886, -4.721], [1.536, 6.218, -4.72], [-1.541, 6.216, -4.727], [3.078, 3.554, -4.718], [-0.002, 3.554, -4.721], [0.0, 8.882, -2.831], [1.538, 0.888, -2.831], [1.538, 6.217, -2.831], [-1.538, 6.217, -2.831], [3.077, 3.553, -2.831], [0.0, 3.553, -2.831], [-1.538, 9.77, -2.204], [0.0, 1.776, -2.204], [0.0, 7.105, -2.204], [-3.077, 7.105, -2.204], [1.538, 4.441, -2.204], [-1.538, 4.441, -2.204], [-1.538, 9.77, -0.317], [0.0, 1.776, -0.317], [0.0, 7.105, -0.317], [-3.077, 7.105, -0.317], [1.538, 4.441, -0.317], [-1.538, 4.441, -0.317], [-3.077, 5.329, 0.307], [-1.538, 7.993, 0.307], [-1.538, 2.664, 0.307], [0.0, 5.329, 0.307], [0.0, 0.0, 0.307], [1.538, 2.664, 0.307], [-3.077, 5.329, 2.2], [-1.538, 7.993, 2.2], [-1.538, 2.664, 2.2], [0.0, 5.329, 2.2], [0.0, 0.0, 2.2], [1.538, 2.664, 2.2], [-1.538, 9.77, 2.831], [0.0, 1.776, 2.831], [0.0, 7.105, 2.831], [-3.077, 7.105, 2.831], [1.538, 4.441, 2.831], [-1.538, 4.441, 2.831], [-1.532, 9.772, 4.724], [-0.002, 1.774, 4.716], [0.006, 7.108, 4.725], [-3.08, 7.103, 4.716], [1.543, 4.444, 4.724], [-1.541, 4.439, 4.716], [0.002, 8.883, 5.369], [1.541, 0.888, 5.328], [1.541, 6.218, 5.369], [-1.537, 6.218, 5.327], [3.079, 3.554, 5.364], [0.001, 3.554, 5.328], [0.002, 3.555, 7.203], [-1.535, 6.219, 7.199], [-3.073, 8.882, 7.203], [3.085, 3.557, 7.27], [0.007, 8.887, 7.281], [1.547, 6.22, 7.28], [1.533, 2.661, 7.835], [-0.008, 5.327, 7.851], [-1.543, 7.987, 7.851], [-1.516, 2.673, 7.873], [0.019, 0.015, 7.874], [-3.054, 5.341, 7.871], [1.232, 2.487, 9.696], [-1.808, 7.789, 9.728], [-0.311, 5.197, 9.728], [-1.244, 2.788, 9.76], [0.254, 0.192, 9.761], [-2.795, 5.491, 9.749], [1.421, 6.147, 11.037], [-0.119, 8.815, 11.037], [2.866, 3.431, 11.111], [0.268, 3.921, 12.542], [-2.624, 8.931, 12.541], [0.129, 7.18, 13.436], [3.301, 3.683, 14.077], [1.006, 5.006, 15.286], [-1.315, 9.027, 15.285], [-3.243, 7.06, 15.36], [-1.662, 4.32, 15.361], [0.889, 2.29, 16.171], [-0.239, 6.968, 17.105], [-0.299, 4.291, 18.056], [-2.588, 8.256, 18.056], [-0.676, 10.268, 18.073], [2.4, 4.941, 18.074], [-2.651, 5.576, 18.988], [0.875, 2.284, 19.992]]}}], "notes_on_the_results": {"notes": ["the search could add or remove atoms at the chemical potentials given, as if from a reservoir, and the interface energy includes what that gained; had the two crystals been their only source, with pure elements left over, the same cells would give 2.08 J/m², or less if those elements reacted in turn"]}, "run_times": ["structure search with the learned potential PET-MAD, 3 runs (133 to 171 atoms): 984 to 1,553 s each on 16 vCPUs (AMD EPYC).", "r²SCAN relaxation in our DFT code, 3 runs (133 to 171 atoms): 161 to 336 s each on 16 vCPUs (AMD EPYC, Intel Xeon).", "r²SCAN single point in our DFT code (157 atoms): 944 s on 16 vCPUs (AMD EPYC).", "r²SCAN single point in our DFT code, 2 runs (133 to 171 atoms): 153 to 191 s each on 16 vCPUs (AMD EPYC)."]}